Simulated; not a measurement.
{"formula": "Rb2FeF4", "space_group": "I4/mmm", "property": "effective masses", "method": {"name": "r²SCAN+U without spin–orbit coupling or phonons, as the bare bands' conductivity masses, averaged over each edge's carriers at 300 K", "program": "The DFT code and BoltzTraP2 26.3.1"}, "notes": ["A carrier's mass is the harmonic mean over directions.", "The distance to the next band is the least at one k-point, among the states within 0.1 eV of the edge.", "The moments are held in their order, which a real crystal may have lost at 300 K. Another order, even of nearly the same energy, can halve or double a heavy mass.", "Values are capped at 50 mₑ. A heavier mass is only rough, and the interpolation's noise can make it far too light.", "These masses can depend strongly on the U, and with the same U two codes differed by a quarter in one of our tests. Real carriers in such a crystal may hop as small polarons, which are left out.", "The remaining notes are on the crystal's structure and ground state.", "In our tests on five chlorides and bromides, the gap in r²SCAN with a U was up to 1.5 eV too narrow. We have tested no fluoride, whose gap may be several eV too narrow.", "r²SCAN+U can choose the wrong magnetic order, or give one to a crystal that really has none."], "caution": "Some of these results are doubtful; see the notes after them.", "values": {"electron_mass_mₑ": 0.51, "electron_masses_by_direction_mₑ": {"in the ab plane": 0.49, "along c": 0.56}, "electron_density_of_states_mass_mₑ": 0.51, "effective_density_of_conduction_states_at_300_K_per_cm3": 9e+18, "distance_to_the_next_conduction_band_of_its_spin_eV": 0.48, "hole_mass_mₑ": "over 50", "hole_masses_by_direction_mₑ": {"in the ab plane": 48, "along c": "over 50"}, "hole_density_of_states_mass_mₑ": 23, "effective_density_of_valence_states_at_300_K_per_cm3": 2.8e+21, "distance_to_the_next_valence_band_of_its_spin_eV": 1.84}, "structure": {"cell": {"a": 4.243, "c": 13.52}, "sites": [["Rb", "4e", 0, 0, 0.3567], ["Fe", "2a", 0, 0, 0], ["F", "4c", 0, 0.5, 0], ["F", "4e", 0, 0, 0.1488]], "relaxed_in": "r²SCAN+U (U = 2.5 eV on Fe)", "starting_structure": "a calculated one from the Materials Project"}, "ground_state": {"method": "r²SCAN+U", "program": "dft", "energy_above_hull_meV_per_atom": 0, "magnetic_order": "antiferromagnetic"}, "notes_on_the_results": {"notes": ["Holes: 47.8 mₑ in the ab plane and over 100000 along c, with a harmonic mean of 72. Their density-of-states mass, with all bands and valleys, is 23.3 mₑ. At the edge's own wavevector, the next band of its spin lies 1.93 eV lower. Among the states within 0.1 eV of the edge, that vertical distance falls to about 1.84 eV.", "The magnetic cell is twice as large as the crystal's primitive cell. That folds the bands, so the next band can be the same one, brought from another wavevector."], "on_the_method": {"known_error": "We have no test on magnets or on bands as narrow as its holes', whose masses depend strongly on the functional and the U, and whose real carriers often hop as small polarons."}}, "run_times": {"this_property": ["r²SCAN+U single point with band energies, 7 runs (14 atoms, 144 k-points, spin-polarised): from 5 s (bands at 1 k-point) to 22 s (bands at 84 k-points) on 16 vCPUs, summing to 93 s.", "BoltzTraP2, band interpolation and Boltzmann transport (14 atoms, 4 bands, 159 irreducible k-points): 7 s on 4 vCPUs (AMD EPYC).", "Together these used 25 vCPU-minutes."]}}